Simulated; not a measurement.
{"formula": "CaMg5Sn6", "space_group": "Immm", "property": "Mössbauer parameters", "of": {"nucleus": "119Sn"}, "method": {"name": "r²SCAN", "program": "dft", "known_error": "In our tests its isomer shifts missed 27 measured ones by 0.12 mm/s on average, and its splittings were typically a quarter off, and too large for tin(II)."}, "notes": ["The parameters are for atoms at rest. Velocities are for the γ ray of 23.87 keV. The splitting has the sign of eQVzz, for the excited level's tabulated quadrupole moment Q of −132 mb (Stone, IAEA, INDC(NDS)-0833, 2021). A site's number counts its element's sites in the structure's order.", "The isomer shift is against CaSnO₃ or SnO₂, from the density at the nucleus by a straight line that is fitted to the measured shifts of 27 sites. How well it ranks similar crystals hasn't been tested.", "Spin–orbit coupling is left out, which can move the gradients at and beside Sn. In our tests it moved some heavy elements' by next to nothing, and Bi's in Bi₂Se₃ by over half.", "The remaining notes are on the crystal's structure and ground state.", "r²SCAN puts grey tin, the reference for Sn, about 0.1 eV per atom too far below white tin, the metal (against the real difference in Mehl et al., arXiv:2010.07168). So a metal's formation energy can be about 0.1 eV too high for each Sn atom, as our fit to measured intermetallics also finds, with a wide scatter. That changes its energy above the hull only where elemental Sn is a competing phase."], "values": {"sites": {"Sn1": {"isomer_shift_mm_per_s": 2.42, "quadrupole_splitting_mm_per_s": 1.33, "Vzz_1e21_V_per_m2": -15.0, "asymmetry": 0.66, "Vzz_axis": "along b"}, "Sn2": {"isomer_shift_mm_per_s": 2.42, "quadrupole_splitting_mm_per_s": 1.22, "Vzz_1e21_V_per_m2": -14.7, "asymmetry": 0.14, "Vzz_axis": "at 29° to its shortest bond (to Mg)"}}, "mean_isomer_shift_mm_per_s": 2.42}, "structure": {"cell": {"a": 4.637, "b": 8.675, "c": 14.418}, "sites": [["Ca", "2a", 0, 0, 0], ["Mg", "2d", 0.5, 0, 0.5], ["Mg", "4i", 0, 0, 0.335], ["Mg", "4j", 0.5, 0, 0.1744], ["Sn", "4h", 0, 0.2394, 0.5], ["Sn", "8l", 0, 0.2535, 0.1685]], "relaxed_in": "r²SCAN", "starting_structure": "a calculated one from the Alexandria database"}, "ground_state": {"method": "r²SCAN", "program": "dft", "energy_above_hull_meV_per_atom": 117, "magnetic_order": "none"}, "notes_on_the_results": {"notes": ["By Löwdin's projections, Sn1's valence shell holds 1.68 s and 3.22 p electrons, of which the p orbital along the axis of Vzz holds 1.30 electrons, and the two across it 0.96 each on average; Sn2's valence shell holds 1.71 s and 3.29 p electrons, of which the p orbital along the axis of Vzz holds 1.31 electrons, and the two across it 0.99 each on average. These counts move charge from anions to cations, so they compare only between sites with like neighbours, and to about 0.03 electron. In our tests such counts followed large changes of a gradient, but not always those of about 10%. In a few test crystals an s electron was worth about +3.6 mm/s of shift, and a p electron −0.4.", "The remaining notes are on the crystal's structure and ground state.", "The crystal's relaxation began in space group C2/m with 12 atoms in the primitive cell, and ended within 0.03 Å of the higher symmetry of space group Immm."]}, "run_times": {"this_property": ["r²SCAN single point with electric field gradients, 2 runs (12 atoms): 15 s (324 k-points) and 34 s (768 k-points) on 16 vCPUs (AMD EPYC).", "r²SCAN single point (12 atoms, 324 k-points): 18 s on 16 vCPUs (AMD EPYC).", "Together these used 18 vCPU-minutes."]}}